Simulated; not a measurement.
{"formula": "Cu2BeGeTe4", "space_group": "I-4", "property": "Pockels effect", "method": {"name": "r²SCAN perturbation theory for χ⁽²⁾, the Raman tensors and the Born charges, and r²SCAN+rVV10 finite displacements for the vibrations at Γ, in a clamped cell at 0 K and at low optical frequency", "program": "The DFT code, with our own scripts for combining those by Veithen, Gonze and Ghosez's formula", "known_error": "The error of these figures isn't known, since our tests against measurement counted no such run."}, "notes": ["Copper's filled 3d levels lie too high in r²SCAN, which often makes the gap far too narrow, so the electrons' response may be several times too large.", "The remaining notes are on the crystal's structure and ground state.", "r²SCAN+rVV10 puts Cu's and Ag's filled d levels too high, so such a compound's gap is typically 0.6 to 1.1 eV too narrow, and can close.", "With spin–orbit coupling a gap in r²SCAN+rVV10 is usually too narrow, so it needn't be nearer the real one than the gap without."], "caution": "Some of these results are doubtful; see the notes after them.", "values": {"largest_r_pm_per_V": null, "largest_n3r_pm_per_V": null, "largest_n3r_over_the_permittivity_along_the_field_pm_per_V": null}, "structure": {"cell": {"a": 5.898, "c": 11.605}, "sites": [["Cu", "2a", 0, 0, 0], ["Cu", "2c", 0, 0.5, 0.25], ["Be", "2b", 0, 0, 0.5], ["Ge", "2d", 0, 0.5, 0.75], ["Te", "8g", 0.2371, 0.2484, 0.3821]], "relaxed_in": "r²SCAN+rVV10", "starting_structure": "a calculated one, made by putting other elements into a structure from the Materials Project or the Crystallography Open Database and relaxing it with the learned potential PET-OMat"}, "ground_state": {"method": "r²SCAN+rVV10", "program": "dft", "energy_above_hull_meV_per_atom": 10, "magnetic_order": "none"}, "notes_on_the_results": {"notes": ["This run failed a check, so its figures are only in these notes, as calculated, and aren't given as values. In r²SCAN+rVV10 the gap is only 0.18 eV, under our limit of 0.3 eV, below which a response of third order may be far off. In r²SCAN+rVV10 the least direct gap is only 0.49 eV, under our limit of 0.7 eV, below which a response of third order depends strongly on the gap, and may not be converged.", "The electrons' response keeps r²SCAN's own gap, which is about 0.2 eV on its k-mesh, though a mesh can miss the band edges. The cell is clamped, as above its acoustic resonances, so the part that a piezoelectric strain adds is left out.", "r in pm/V, with its electrons' and its ions' parts in brackets, and x, y and z along a, b and c: r₆₃ = +11.5 (+11.3, +0.21), r₄₁ = +11.1 (+11.0, +0.03), r₁₃ = −1.45 (−1.58, +0.13), r₅₁ = −1.07 (−1.55, +0.48), and symmetry gives the rest.", "The largest coefficient for any polarisation of the light and direction of the field is 13.0 pm/V, for light polarised at θ = 56° from z and φ = −41° from x, and a field at θ = 52° from z and φ = −43° from x. The clamped permittivity along that field is 15.2.", "Of that coefficient, taken as positive, the electrons give +13.0 pm/V and the ions +0.07. The ions' largest parts come from the vibrations at 88 cm⁻¹ (+0.33 pm/V, with its kinetic energy 73% on Te, 13% on Cu and 13% on Ge), 216 cm⁻¹ (−0.33 pm/V, with 70% on Ge and 29% on Te) and 224 cm⁻¹ (−0.30 pm/V, with 70% on Ge and 30% on Te).", "The electrons' refractive index n at low frequency is 3.731 for light polarised across c and 3.772 along it. A field E changes the refractive index n by −n³rE/2.", "The product n³r reaches 684 pm/V, for about the same light and field as r.", "The ratio of n³r to the clamped permittivity along the field reaches 45.0 pm/V, for about the same light and field as r.", "Spin–orbit coupling, which this response leaves out, closes the crystal's calculated gap, and if it closes the real one these values don't hold."]}, "run_times": {"this_property": ["r²SCAN DFPT Raman tensors and χ⁽²⁾ with their ground state (8 atoms, 4×4×4 k-mesh, 9×9×9 k-mesh for the density and further k-points of its own for the field's response): 32 min on 16 vCPUs (AMD EPYC).", "r²SCAN+rVV10 finite-difference Γ-point phonons with their ground state (8 atoms, 200 k-points): 2.1 min on 16 vCPUs (AMD EPYC).", "r²SCAN DFPT permittivity and Born charges with their ground state (8 atoms, 200 k-points, further k-points of its own for the field's response): 1.8 min on 16 vCPUs (AMD EPYC).", "Together these used 9.4 vCPU-hours."]}}